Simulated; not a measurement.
{"property": "the formation energy and dipole of a step, from a vicinal face", "crystal": "fcc Pt", "terrace": "(100)", "step": "the step along [010]", "vicinal_face": "(301)", "PBEsol_sizes_ang": {"terraces' width": 5.87, "step's period": 3.92, "step's height": 1.96}, "series": ["The step along [010] on Pt(100), by the terraces' width", "The step along [010] between (100) terraces, on the (301) faces of fcc crystals, by the crystal"], "method": "Plane-wave PAW DFT in VASP 6.6.1, in r²SCAN+rVV10, PBEsol, RPBE and LDA, with the dataset Pt (made for PBE), a cutoff of 400 eV and 0.3 eV of first-order Methfessel–Paxton smearing, from which the energies are extrapolated to none. In rVV10, b is 11.95. PBEsol relaxed the atoms, keeping their symmetry, until no force passed 0.008 eV/Å, with rough real-space projectors and 32 k-points in the whole zone. Each method's energy is a single point on that structure, stretched to the method's own bulk lattice, on 162 k-points in PBEsol and as dense a mesh in the others. Each slab's energy includes a small correction for the truncation of its Ewald sum. The runs have no spin. There is no spin–orbit, zero-point or thermal term. No reconstruction was tried, though some real faces and edges have one.", "definitions": "A vicinal face is a regular staircase of terraces and steps, each one layer high. The step's energy is the face's energy less that of its terraces, for each period or length of step, so it includes the steps' interaction at this spacing. The terraces' part is read from a straight line through the energies of relaxed flat slabs of 4 to 13 layers, whose single points have 1600 k-points, at as many Pt atoms for the area projected on the terrace. That fit, and the mean that gives the terrace's work function, weight the thicker slabs more. The dipole is the fall in the work function from the flat terrace's, times the face's area for each period of step and the vacuum's permittivity, and is positive with its positive end outward. Each slab was cut from the bulk crystal with a centre of inversion, so that its two faces are alike, and no atom is held. Lengths are in Å, and atoms are listed from the outermost in. Neighbours are those within 3.32 Å as cut. An atom's move and the mean change in its distances to them are from the slab as cut. Its d centre is the mean energy of its filled d states, relative to the Fermi level.", "known_errors": "This method missed our check against 13 measured step energies, some of which are free energies at high temperature. r²SCAN+rVV10's median error was 17% (PBEsol 11%, LDA 14%, RPBE 41%), within our mark of 20%, but only 61% of clearly different pairs came in the right order, where we asked for 80%. Its eight values on Cu, Ag, Pt and Pb were all within 20%, and two on TiN(100) within 31%. On Nb(110) it was five times the measured value, whose surface probably held oxygen. Its dipoles were 28% under the measured one on Cu(111), and 76% under on Pt(111). In PBEsol tests, steps' energies on Cu(111), Cu(100), Ru(0001), Mo(110) and Ir(111) stayed within ±1.5% in slabs 16 to 24 Å thick. Al's were up to 17% higher at 18 Å than at 24 Å with a denser k-mesh and wider smearing, and their dipoles were up to 3.5 times as large, or of the other sign. From 24 to 36 Å, four of Al's then stayed within ±3%, though their dipoles still moved by 10 to 28%. One on Ir(110) varied by ±9% from 18 to 30 Å, one on Pb(100) by ±10% from 18 to 24 Å, and one on Pb(111) by ±13% from 18 to 36 Å. On wide terraces of Cu and Ag, a k-mesh 1.7 times as dense each way moved them by 1 to 3%. Relaxing in each method moved those on Cu, Ru, Mo and TiN(100) by at most 0.5%. None of 13 steps found a lower structure when shaken in a cell twice as long.", "step_energy_meV_per_period": {"r²SCAN+rVV10": 270, "PBEsol": 287, "RPBE": 168, "LDA": 314}, "step_energy_meV_per_ang": {"r²SCAN+rVV10": 68.6, "PBEsol": 73.2, "RPBE": 42.1, "LDA": 80.4}, "agreement": "The methods agree on its sign, and their range is 56% of their mean.", "changes_in_PBEsol's_energy_per_period_in_numerical_checks": {"a slab about 13 Å thick in place of 18": "-20 meV (7%)", "a k-mesh about 1.25 times as coarse each way": "-1 meV (0%)", "the two flat slabs of the nearest thicknesses in place of the line through all": "-3 meV (1%)"}, "trial_with_spin": "In r²SCAN+rVV10, on the relaxation's k-mesh and begun with 1 μB on each transition-metal atom, the thinner slab kept no moment over 0.05 μB.", "vicinal_face's_surface_energy_J_per_m2": {"r²SCAN+rVV10": 2.46, "PBEsol": 2.316, "RPBE": 1.631, "LDA": 2.496}, "vicinal_face's_work_function_eV": {"r²SCAN+rVV10": 5.54, "PBEsol": 5.54, "RPBE": 5.28, "LDA": 5.79}, "step_dipole_debye_per_period": {"r²SCAN+rVV10": 0.178, "PBEsol": 0.169, "RPBE": 0.153, "LDA": 0.166}, "change_in_PBEsol's_dipole_on_the_thinner_slab": "+0.026 debye (15%)", "in_PBEsol": {"missing_neighbours_per_period_beyond_the_terraces'": 2.0, "estimate_from_the_terrace's_energy_and_square_roots_of_neighbour_counts_meV_per_period": 599, "fall_in_the_step's_energy_by_relaxation_meV_per_period": 250, "slab": {"face": "(301)", "atoms": {"Pt": 28}, "thickness_in_the_terrace's_layers": 9.3, "cell_ang": [[3.916, 0.0, 0.0], [0.0, 6.193, 0.0], [0.0, 0.0, 28.7]], "upper_face's_atoms_that_lack_neighbours": ["Pt at 0.98 0.27 22.50; 6 neighbours; moved by +0.00 -0.03 -0.21; bonds -3.4%; d centre -2.46 eV", "Pt at 2.94 4.69 21.98; 8 neighbours; moved by +0.00 +0.05 -0.11; bonds -1.8%; d centre -2.75 eV", "Pt at 0.98 2.87 21.56; 9 neighbours; moved by +0.00 +0.08 +0.09; bonds -0.1%; d centre -2.72 eV", "Pt at 2.94 1.06 20.94; 11 neighbours; moved by +0.00 +0.13 +0.09; bonds -0.1%; d centre -3.18 eV"]}}, "terrace's_surface_energy_J_per_m2": {"r²SCAN+rVV10": 2.407, "PBEsol": 2.242, "RPBE": 1.607, "LDA": 2.411}, "terrace's_work_function_eV": {"r²SCAN+rVV10": 5.82, "PBEsol": 5.8, "RPBE": 5.51, "LDA": 6.05}, "bulk_lattices_ang": {"r²SCAN+rVV10": {"a": 3.935}, "PBEsol": {"a": 3.917}, "RPBE": {"a": 3.991}, "LDA": {"a": 3.902}}, "run_times": ["r²SCAN+rVV10 fit of a bulk lattice, in VASP (1 atoms): 153 s on 16 vCPUs (AMD EPYC).", "PBEsol fit of a bulk lattice, in VASP (1 atoms): 38 s on 16 vCPUs (AMD EPYC).", "RPBE fit of a bulk lattice, in VASP (1 atoms): 43 s on 16 vCPUs (AMD EPYC).", "LDA fit of a bulk lattice, in VASP (1 atoms): 37 s on 16 vCPUs (AMD EPYC).", "PBEsol relaxation of a slab, in VASP, 12 runs (4 to 28 atoms): 46 to 603 s each on 16 vCPUs (AMD EPYC, Intel Xeon).", "r²SCAN+rVV10 single point of a slab, in VASP, 13 runs (4 to 28 atoms): 153 to 1,645 s each on 16 vCPUs (AMD EPYC, Intel Xeon).", "PBEsol single point of a slab, in VASP, 22 runs (4 to 28 atoms): 28 to 859 s each on 16 vCPUs (AMD EPYC, Intel Xeon).", "RPBE single point of a slab, in VASP, 11 runs (4 to 28 atoms): 48 to 935 s each on 16 vCPUs (AMD EPYC, Intel Xeon).", "LDA single point of a slab, in VASP, 20 runs (4 to 28 atoms): 49 to 810 s each on 16 vCPUs (AMD EPYC, Intel Xeon)."]}